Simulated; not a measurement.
{"material": "amorphous SiO₂/largely crystalline HfO₂ with an oxide layer of 75% Mg and 25% Pr", "family": "dipole layers between amorphous silica and largely crystalline hafnia", "design": {"dopant": "Mg", "codopant": "Pr", "share": 25}, "added_cations_1e14_per_cm2": {"Mg": 5.44, "Pr": 1.81}, "method": "Learned potentials made this structure. NEP89 quenched the two films, and PET-MAD relaxed them, and then, with every mass set to 25 u, melted the middle of the stack at 5000 K, held it at 3200 K for 4.5 ps, cooled it to 1400 K in 9 ps and then to 100 K, and relaxed it. r²SCAN in our DFT code at 500 eV (PAW, Γ point, dipole correction) then relaxed it for up to 12 steps, towards 0.12 eV/Å. Atoms tagged 0 stayed where the potentials put them, and those tagged 2 moved as one body. The undoped stacks' and crystalline oxides' values were calculated beforehand in our DFT code, with the same PAW files. A threshold shift is the vacuum step of a blank, which is the same stack with a layer of HfO₂, less this stack's. The learned potential is poor for open 4f shells, so it melted La in place of Pr, and only the DFT relaxation tells the two apart. There Pr is trivalent, with its 4f electrons held in the core, so their levels are left out of the gap.", "check_against_measurements": "This method missed its check: for six elements, differences between mean shifts were 0.32 V off, where 0.25 was allowed and predicting no change gives 0.44. That supports a large change's direction, and not its size. The other quantities are unchecked. No measured shift was compared for Pr.", "limits": "There is no silicon channel, gate metal or fixed charge, and the layer was put at the interface by hand. The potentials have no explicit long-range electrostatics. PET-MAD's energies favour large dipoles more than r²SCAN's do, so it probably exaggerates differences between layers. The slab's free faces can set its gap. The melt's height is fixed by an assumed volume for each oxide, which the added thickness mostly repeats.", "note": "This is one small glass. Its step scatters from glass to glass by 0.6 to 1.2 V, depending on the layer, so only the mean of many is a prediction. A state's shares are as our DFT code divides it among the atoms, and another division would give other shares.", "caution": "Some of these results are doubtful; see the notes after them.", "zero_of_the_shifts": "The blank only adds HfO₂ to HfO₂, which should shift nothing, yet its vacuum step lies 0.26 ± 0.05 V from that of the stack with no layer, for an unknown cause. So the zero of these shifts is unsure by about that much, and those from the blank were mostly more negative than the measured ones.", "threshold_shift_of_all_cells_V": {"mean": -0.412, "standard_error": 0.072, "cells": 128, "mean_from_the_stack_with_no_layer": -0.147}, "r2SCAN": {"vacuum_step_hafnia_less_silica_eV": -1.098, "slab_gap_eV": 4.397, "highest_filled_state_shares": {"O": 0.95, "Si": 0.0, "Hf": 0.05, "Mg": 0.0, "Pr": 0.0}, "lowest_empty_state_shares": {"O": 0.39, "Si": 0.0, "Hf": 0.6, "Mg": 0.0, "Pr": 0.0}, "threshold_shift_V": -0.395, "largest_force_left_eV_per_angstrom": 1.133, "dopants": {"Mg": {"effective_coordination_number": 4.44, "oxygen_bond_angstrom": 2.034, "share_of_its_oxygens_on_Si": 0.72, "share_of_its_oxygens_on_Hf": 0.44}, "Pr": {"effective_coordination_number": 5.27, "oxygen_bond_angstrom": 2.353, "share_of_its_oxygens_on_Si": 0.64, "share_of_its_oxygens_on_Hf": 0.45}}, "Si_O_Si_bridges": 40, "oxygens_on_one_Si": 17, "O_O_bonds": 0}, "HSE06_on_that_structure": {"vacuum_step_hafnia_less_silica_eV": -1.177, "slab_gap_eV": 5.436}, "structure_from_the_learned_potentials": {"cell_angstrom": [10.5, 10.5, 28.0], "elements": "O Si Si O O Si Si O O Si O O Si O O O O O Si O O O O O O O O O Si O O Si O O O Si Si O O O Si O O O Si O O Si O O Si Si Si O Si O O O O Si O O Si Si Si O Si Si O O O O Hf Hf O Hf Hf O O O Hf Hf O O O O O O O O O O Hf O O O Hf Hf Hf O O O O O O Hf O Hf O O O O O O O O O Hf Hf Hf O O O Hf O O O Hf O O Hf Hf Hf O O Hf O O Hf O O Hf O Hf O O Mg O Pr Mg Pr Mg O O Mg O O O Mg O Mg", "tags": "10001011111010010011000010101010111011110000100001011100011010100010011012111211221212221212222112122111222112121122222121111112121121222211112211111111111111111", "positions_angstrom": [[10.366, 0.176, 10.138], [2.773, 7.508, 6.352], [5.548, 6.995, 7.156], [3.584, 1.217, 8.097], [2.484, 2.178, 10.522], [3.217, 6.475, 8.862], [0.132, 5.124, 10.818], [9.581, 1.47, 14.897], [3.311, 10.228, 10.371], [2.957, 9.664, 11.855], [7.58, 2.588, 9.553], [2.497, 7.604, 7.951], [8.486, 1.423, 13.679], [8.548, 8.969, 6.194], [0.393, 4.509, 6.93], [9.32, 1.195, 12.195], [6.854, 7.806, 7.668], [10.115, 5.268, 9.293], [3.537, 1.263, 9.734], [3.915, 8.387, 12.257], [9.142, 8.653, 8.764], [6.147, 5.694, 6.394], [2.276, 0.732, 5.964], [8.913, 0.657, 7.731], [1.542, 4.456, 11.022], [10.33, 0.14, 5.586], [10.387, 7.7, 14.054], [8.212, 4.478, 7.638], [0.694, 8.134, 15.412], [4.796, 1.503, 5.814], [9.65, 4.09, 11.587], [2.027, 4.667, 6.884], [3.25, 6.643, 10.46], [9.326, 8.994, 11.806], [5.015, 1.89, 10.038], [0.05, 9.358, 9.184], [5.985, 3.15, 9.666], [3.258, 0.314, 12.954], [5.923, 5.134, 14.514], [1.474, 9.08, 12.244], [6.69, 4.342, 7.095], [7.545, 0.778, 5.47], [4.416, 7.71, 6.199], [2.776, 3.269, 6.474], [6.432, 6.234, 13.379], [5.593, 3.934, 8.237], [2.401, 5.958, 5.916], [9.656, 5.201, 7.746], [9.346, 6.672, 7.135], [7.812, 0.147, 10.125], [8.824, 0.057, 6.199], [2.824, 1.769, 13.598], [0.277, 8.174, 11.632], [0.743, 8.215, 10.061], [1.202, 10.078, 6.292], [2.55, 5.073, 8.372], [4.798, 6.534, 8.516], [0.04, 6.541, 11.753], [3.884, 2.917, 13.24], [6.364, 1.635, 6.227], [5.97, 4.085, 10.943], [6.475, 1.238, 7.81], [9.076, 10.493, 11.144], [3.366, 1.736, 6.581], [7.773, 1.135, 8.793], [0.888, 9.844, 7.882], [4.079, 6.78, 11.857], [8.456, 7.984, 7.46], [6.737, 3.186, 5.982], [3.469, 5.698, 12.856], [6.328, 7.679, 14.09], [1.851, 8.677, 5.698], [4.35, 3.138, 18.442], [4.252, 2.134, 22.104], [7.657, 9.667, 16.752], [7.731, 3.131, 18.447], [9.443, 5.626, 17.098], [2.501, 0.986, 22.528], [0.69, 6.746, 16.298], [6.061, 1.993, 18.848], [2.499, 10.052, 21.001], [6.004, 10.05, 20.999], [2.085, 8.876, 15.283], [4.252, 3.387, 20.522], [0.632, 4.222, 17.073], [6.004, 8.677, 22.469], [9.502, 8.676, 22.48], [7.763, 8.639, 20.517], [4.33, 4.395, 16.856], [2.5, 6.238, 22.529], [6.276, 9.823, 18.92], [4.252, 0.663, 20.713], [9.499, 4.796, 21.005], [7.751, 5.915, 20.709], [6.003, 0.985, 22.527], [2.032, 9.866, 18.446], [7.7, 8.344, 18.384], [4.251, 7.385, 22.101], [0.738, 3.035, 15.229], [0.744, 8.639, 20.517], [7.754, 3.389, 20.52], [4.112, 6.651, 16.145], [6.143, 7.175, 18.246], [4.485, 1.76, 16.947], [0.751, 0.666, 20.712], [2.498, 4.798, 21.007], [4.25, 5.912, 20.714], [0.853, 2.909, 18.55], [6.027, 4.547, 18.777], [6.003, 3.427, 22.475], [2.618, 1.915, 18.57], [7.754, 0.666, 20.709], [0.74, 1.568, 16.853], [9.481, 9.819, 18.788], [0.75, 3.388, 20.525], [2.497, 8.678, 22.469], [6.001, 6.237, 22.528], [7.754, 2.133, 22.102], [6.001, 4.799, 21.004], [5.953, 5.753, 16.974], [4.253, 8.637, 20.517], [2.535, 1.505, 15.162], [2.144, 7.002, 18.355], [6.054, 0.512, 17.398], [7.662, 4.386, 16.776], [9.503, 1.992, 18.63], [9.476, 7.19, 18.423], [7.753, 7.385, 22.1], [7.931, 6.834, 16.33], [9.497, 3.425, 22.479], [9.402, 0.565, 17.139], [2.8, 0.577, 17.005], [0.748, 7.386, 22.101], [2.548, 4.418, 18.805], [9.498, 6.233, 22.529], [9.502, 10.047, 21.002], [9.501, 0.982, 22.53], [0.749, 5.913, 20.713], [2.512, 5.56, 17.03], [9.327, 4.566, 18.846], [9.752, 4.474, 14.933], [0.754, 8.332, 18.448], [2.501, 3.428, 22.48], [0.751, 2.132, 22.107], [7.698, 1.674, 16.906], [7.714, 2.811, 13.455], [9.88, 5.791, 13.512], [10.309, 9.17, 16.356], [4.261, 8.526, 14.89], [3.988, 4.535, 14.468], [8.25, 8.703, 14.685], [0.698, 2.58, 11.421], [2.181, 4.425, 15.183], [5.684, 6.519, 11.944], [7.752, 4.168, 14.805], [1.321, 2.367, 13.235], [7.931, 5.681, 13.086], [4.471, 9.876, 16.628], [7.711, 3.936, 11.841], [7.537, 0.143, 13.787], [3.333, 3.899, 11.602]]}, "structure_after_r2SCAN": {"cell_angstrom": [10.5, 10.5, 28.0], "elements": "O Si Si O O Si Si O O Si O O Si O O O O O Si O O O O O O O O O Si O O Si O O O Si Si O O O Si O O O Si O O Si O O Si Si Si O Si O O O O Si O O Si Si Si O Si Si O O O O Hf Hf O Hf Hf O O O Hf Hf O O O O O O O O O O Hf O O O Hf Hf Hf O O O O O O Hf O Hf O O O O O O O O O Hf Hf Hf O O O Hf O O O Hf O O Hf Hf Hf O O Hf O O Hf O O Hf O Hf O O Mg O Pr Mg Pr Mg O O Mg O O O Mg O Mg", "tags": "10001011111010010011000010101010111011110000100001011100011010100010011012111211221212221212222112122111222112121122222121111112121121222211112211111111111111111", "positions_angstrom": [[10.265, 0.211, 10.113], [2.773, 7.508, 6.352], [5.548, 6.995, 7.156], [3.584, 1.217, 8.097], [2.517, 2.187, 10.484], [3.217, 6.475, 8.862], [0.104, 5.134, 10.842], [9.413, 1.307, 14.825], [3.373, 10.222, 10.33], [2.959, 9.67, 11.803], [7.605, 2.593, 9.537], [2.497, 7.604, 7.951], [8.199, 1.472, 13.676], [8.548, 8.969, 6.194], [0.393, 4.509, 6.93], [9.008, 1.159, 12.214], [6.854, 7.806, 7.668], [10.115, 5.268, 9.293], [3.579, 1.259, 9.725], [3.839, 8.364, 12.265], [9.142, 8.653, 8.764], [6.147, 5.694, 6.394], [2.276, 0.732, 5.964], [8.913, 0.657, 7.731], [1.546, 4.506, 11.026], [10.33, 0.14, 5.586], [10.467, 8.134, 13.656], [8.212, 4.478, 7.638], [0.868, 8.25, 15.101], [4.796, 1.503, 5.814], [9.654, 3.946, 11.424], [2.027, 4.667, 6.884], [3.241, 6.684, 10.444], [9.198, 9.033, 11.798], [5.047, 1.898, 10.034], [0.05, 9.358, 9.184], [6.012, 3.159, 9.662], [3.406, 0.29, 12.896], [5.975, 5.339, 14.463], [1.429, 9.308, 12.135], [6.69, 4.342, 7.095], [7.545, 0.778, 5.47], [4.416, 7.71, 6.199], [2.776, 3.269, 6.474], [6.532, 6.413, 13.29], [5.593, 3.934, 8.237], [2.401, 5.958, 5.916], [9.656, 5.201, 7.746], [9.346, 6.672, 7.135], [7.706, 0.11, 10.068], [8.824, 0.057, 6.199], [2.885, 1.725, 13.49], [0.214, 8.241, 11.805], [0.655, 8.236, 10.164], [1.202, 10.078, 6.292], [2.55, 5.073, 8.372], [4.798, 6.534, 8.516], [-0.004, 6.536, 11.809], [3.925, 2.885, 13.13], [6.364, 1.635, 6.227], [5.983, 4.123, 10.917], [6.475, 1.238, 7.81], [8.958, 10.498, 11.099], [3.366, 1.736, 6.581], [7.773, 1.135, 8.793], [0.888, 9.844, 7.882], [4.091, 6.787, 11.825], [8.456, 7.984, 7.46], [6.737, 3.186, 5.982], [3.553, 5.61, 12.747], [6.459, 7.857, 14.009], [1.851, 8.677, 5.698], [4.346, 3.508, 18.354], [4.278, 2.5, 22.0], [7.799, 9.981, 16.656], [7.756, 3.502, 18.347], [9.603, 5.928, 16.889], [2.527, 1.351, 22.424], [0.732, 6.654, 15.518], [6.082, 2.351, 18.74], [2.525, 10.417, 20.897], [6.03, 10.415, 20.895], [2.278, 8.841, 14.862], [4.278, 3.752, 20.418], [0.656, 4.489, 16.87], [6.03, 9.043, 22.365], [9.528, 9.042, 22.376], [7.789, 9.004, 20.413], [4.369, 4.612, 16.651], [2.526, 6.604, 22.425], [6.289, 10.174, 18.805], [4.278, 1.028, 20.609], [9.525, 5.162, 20.901], [7.777, 6.28, 20.605], [6.029, 1.35, 22.423], [2.145, 10.17, 18.44], [7.792, 8.8, 18.346], [4.277, 7.75, 21.997], [0.824, 3.115, 15.01], [0.77, 9.004, 20.413], [7.78, 3.754, 20.416], [4.156, 6.915, 15.976], [6.547, 7.543, 17.515], [4.493, 2.103, 16.887], [0.777, 1.031, 20.608], [2.524, 5.163, 20.903], [4.276, 6.277, 20.61], [0.788, 3.292, 18.422], [6.018, 4.937, 18.636], [6.029, 3.792, 22.371], [2.591, 2.32, 18.492], [7.78, 1.031, 20.605], [0.767, 1.84, 16.734], [9.533, 10.152, 18.652], [0.776, 3.753, 20.421], [2.523, 9.043, 22.365], [6.028, 6.602, 22.424], [7.78, 2.498, 21.998], [6.028, 5.164, 20.9], [5.933, 5.911, 16.627], [4.279, 9.002, 20.413], [2.613, 1.467, 15.058], [1.766, 7.289, 17.759], [6.072, 0.877, 17.279], [7.764, 4.718, 16.686], [9.49, 2.301, 18.478], [9.446, 7.543, 18.092], [7.779, 7.75, 21.996], [8.547, 6.739, 15.366], [9.523, 3.79, 22.375], [9.377, 0.939, 16.932], [2.855, 0.914, 16.996], [0.774, 7.751, 21.998], [2.607, 4.862, 18.629], [9.524, 6.598, 22.425], [9.528, 10.412, 20.898], [9.527, 1.347, 22.426], [0.775, 6.279, 20.609], [2.53, 5.772, 16.693], [9.452, 4.86, 18.757], [9.856, 4.326, 14.617], [0.717, 8.786, 18.307], [2.527, 3.793, 22.376], [0.777, 2.497, 22.003], [7.688, 2.052, 16.78], [7.605, 2.944, 13.49], [9.862, 6.137, 13.742], [10.574, 9.224, 16.205], [4.447, 8.877, 14.748], [4.117, 4.481, 14.293], [8.391, 9.005, 14.564], [0.725, 2.615, 11.295], [2.31, 4.389, 15.049], [5.71, 6.646, 11.9], [7.882, 4.441, 14.687], [1.357, 2.267, 13.121], [7.963, 5.728, 12.938], [4.524, 10.212, 16.551], [7.744, 3.996, 11.809], [7.097, 0.321, 13.894], [3.354, 3.912, 11.507]]}, "notes_on_the_results": {"known_limit": "Where our DFT code holds a lanthanide's 4f shell in the core, it uses pslibrary's PAW files with an added f projector. That projector was set by agreement with VASP, so a repeat in VASP isn't wholly independent. "}, "run_times": ["melt and quench of 2 cells with the learned potential PET-MAD, 64 runs (161 atoms): 2,188 to 4,863 s each on 4 vCPUs (AMD EPYC, Intel Xeon).", "r²SCAN relaxation in our DFT code, 128 runs (161 atoms): 121 to 919 s each on 16 vCPUs (AMD EPYC, Intel Xeon).", "HSE06 single point in our DFT code, 4 runs (161 atoms): 596 to 662 s each on 16 vCPUs (AMD EPYC)."]}